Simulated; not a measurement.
{"series": "Ions by the loss of O from CrOClₙ, in the gas", "what_changes": "the number of Cl ligands, n", "about": "These values are gathered from the members' own records, and the series may have further members that aren't given here. A pair of members is compared in the methods that have both. The methods disagree on it if two put it in opposite orders, each by more than any stated margin, and it's otherwise too close to tell if one is within that margin. Signs are counted likewise. A percentage is null where the mean size is within the margin. Agreement between methods doesn't show that they're right.", "quantities": [{"quantity": "the threshold at 0 K of dissociative attachment, with the electron on what is lost, in eV", "methods_and_checks": ["A threshold is the least energy that an electron has to bring for the parts at rest, with no barrier or resonance calculated, and a negative one means that the step gives out energy. Single points in PySCF, in a triple-zeta basis with diffuse functions (quadruple zeta for CCSD(T)), on ωB97X-D3(BJ) structures, with a shared spin–orbit shift and, unless the value is vertical, zero-point energy. A member may never have been made. Each ion has the lowest form that any start reached. Other isomers weren't searched for, and may lie lower. Thresholds of attachment aren't checked against measurements."], "members": [{"member": "e⁻ + CrO → Cr + O⁻", "note": "ωB97M-V is 0.45 eV from CCSD(T) for this value, so the main value is unsure. CCSD(T) is unsure, since its triples move it by 0.61 eV for this value. Its own record has more doubts.", "ωB97M-V": 2.74, "PBE0-D3(BJ)": 2.76, "r²SCAN-D4": 3.18, "B2GP-PLYP-D3(BJ)": 2.58, "CCSD(T)": 3.19}, {"member": "e⁻ + CrOCl → CrCl + O⁻", "note": "ωB97M-V is 0.63 eV from CCSD(T) for this value, so the main value is unsure. CCSD(T) is unsure, since its triples move it by 0.78 eV for this value. Its own record has more doubts.", "ωB97M-V": 3.17, "PBE0-D3(BJ)": 3.25, "r²SCAN-D4": 3.74, "B2GP-PLYP-D3(BJ)": 3.18, "CCSD(T)": 3.8}, {"member": "e⁻ + CrOCl2 → CrCl2 + O⁻", "note": "ωB97M-V is 0.71 eV from CCSD(T) for this value, so the main value is unsure. CCSD(T) is unsure, since its triples move it by 1.21 eV for this value. Its own record has more doubts.", "ωB97M-V": 2.91, "PBE0-D3(BJ)": 3.09, "r²SCAN-D4": 3.76, "B2GP-PLYP-D3(BJ)": 3.42, "CCSD(T)": 3.62}, {"member": "e⁻ + CrOCl3 → CrCl3 + O⁻", "note": "ωB97M-V is 0.97 eV from CCSD(T) for this value, so the main value is unsure. CCSD(T) is unsure, since its triples move it by 1.54 eV for this value. Its own record has more doubts.", "ωB97M-V": 2.07, "PBE0-D3(BJ)": 2.29, "r²SCAN-D4": 3.21, "B2GP-PLYP-D3(BJ)": 2.44, "CCSD(T)": 3.04}, {"member": "e⁻ + CrOCl4 → CrCl4 + O⁻", "note": "ωB97M-V is 0.59 eV from CCSD(T) for this value, so the main value is unsure. CCSD(T) is unsure, since its triples move it by 0.79 eV for this value. Its own record has more doubts.", "ωB97M-V": 0.36, "PBE0-D3(BJ)": 0.58, "r²SCAN-D4": 1.0, "B2GP-PLYP-D3(BJ)": 0.93, "CCSD(T)": 0.94}], "agreement": {"margin": 0.05, "all methods": {"on_each_member's_sign": {"agree": 5, "disagree": 0}, "on_each_pair's_order": {"agree": 8, "disagree": 1, "too_close_to_tell": 1}}, "PBE0-D3(BJ) against ωB97M-V": {"on_each_member's_sign": {"agree": 5, "disagree": 0}, "on_each_pair's_order": {"agree": 10, "disagree": 0}, "mean_difference": 0.144, "mean_absolute_difference_as_percent_of_the_mean_size": 6.4, "mean_absolute_difference_in_changes_between_members_as_percent_of_their_mean_size": 8.4}, "r²SCAN-D4 against ωB97M-V": {"on_each_member's_sign": {"agree": 5, "disagree": 0}, "on_each_pair's_order": {"agree": 8, "disagree": 0, "too_close_to_tell": 2}, "mean_difference": 0.728, "mean_absolute_difference_as_percent_of_the_mean_size": 32.4, "mean_absolute_difference_in_changes_between_members_as_percent_of_their_mean_size": 26.0}, "B2GP-PLYP-D3(BJ) against ωB97M-V": {"on_each_member's_sign": {"agree": 5, "disagree": 0}, "on_each_pair's_order": {"agree": 9, "disagree": 1}, "mean_difference": 0.26, "mean_absolute_difference_as_percent_of_the_mean_size": 14.4, "mean_absolute_difference_in_changes_between_members_as_percent_of_their_mean_size": 30.3}, "CCSD(T) against ωB97M-V": {"on_each_member's_sign": {"agree": 5, "disagree": 0}, "on_each_pair's_order": {"agree": 10, "disagree": 0}, "mean_difference": 0.668, "mean_absolute_difference_as_percent_of_the_mean_size": 29.7, "mean_absolute_difference_in_changes_between_members_as_percent_of_their_mean_size": 18.1}}}, {"quantity": "the threshold at 0 K of dissociative ionisation, in eV", "methods_and_checks": ["A threshold is the least energy that an electron has to bring for the parts at rest, with no barrier or resonance calculated, and a negative one means that the step gives out energy. Single points in PySCF, in a triple-zeta basis with diffuse functions (quadruple zeta for CCSD(T)), on ωB97X-D3(BJ) structures, with a shared spin–orbit shift and, unless the value is vertical, zero-point energy. A member may never have been made. Each ion has the lowest form that any start reached. Other isomers weren't searched for, and may lie lower. The check that follows covers only the members that are marked as within it. On 16 measured thresholds of dissociative ionisation (of halomethanes, three hydrides and three carbonyls), ωB97M-V is off by a mean of 0.25 eV (2.1%), which passes the limit of 3% that was set beforehand, as do its trends."], "members": [{"member": "e⁻ + CrO → Cr⁺ + O + 2 e⁻", "note": "ωB97M-V is 0.38 eV from CCSD(T) for this value, so the main value is unsure. CCSD(T) is unsure, since its triples move it by 0.87 eV for this value. Its own record has more doubts.", "ωB97M-V": 10.98, "PBE0-D3(BJ)": 11.2, "r²SCAN-D4": 12.04, "B2GP-PLYP-D3(BJ)": 10.72, "CCSD(T)": 11.36}, {"member": "e⁻ + CrOCl → CrCl⁺ + O + 2 e⁻", "note": "ωB97M-V is 0.56 eV from CCSD(T) for this value, so the main value is unsure. CCSD(T) is unsure, since its triples move it by 0.97 eV for this value. Its own record has more doubts.", "ωB97M-V": 12.84, "PBE0-D3(BJ)": 12.95, "r²SCAN-D4": 13.69, "B2GP-PLYP-D3(BJ)": 12.8, "CCSD(T)": 13.4}, {"member": "e⁻ + CrOCl2 → CrCl2⁺ + O + 2 e⁻", "note": "ωB97M-V is 0.47 eV from CCSD(T) for this value, so the main value is unsure. CCSD(T) is unsure, since its triples move it by 0.82 eV for this value. Its own record has more doubts.", "ωB97M-V": 14.19, "PBE0-D3(BJ)": 14.12, "r²SCAN-D4": 14.58, "B2GP-PLYP-D3(BJ)": 14.45, "CCSD(T)": 14.66}, {"member": "e⁻ + CrOCl3 → CrCl3⁺ + O + 2 e⁻", "note": "ωB97M-V is 0.49 eV from CCSD(T) for this value, so the main value is unsure. CCSD(T) is unsure, since its triples move it by 0.85 eV for this value. Its own record has more doubts.", "ωB97M-V": 13.99, "PBE0-D3(BJ)": 13.89, "r²SCAN-D4": 14.44, "B2GP-PLYP-D3(BJ)": 13.67, "CCSD(T)": 14.48}, {"member": "e⁻ + CrOCl4 → CrCl4⁺ + O + 2 e⁻", "note": "In ωB97M-V, CrOCl4 is a mixture of spins (⟨S²⟩ is 1.04, against 0.00 for a pure singlet), and no energy is corrected for that. In the reference determinant of B2GP-PLYP-D3(BJ), CrCl4⁺ is a mixture of spins (⟨S²⟩ is 0.99, against 0.75 for a pure doublet), which makes B2GP-PLYP-D3(BJ) less sure.", "ωB97M-V": 12.43, "PBE0-D3(BJ)": 12.28, "r²SCAN-D4": 12.35, "B2GP-PLYP-D3(BJ)": 11.93, "CCSD(T)": 12.33}], "agreement": {"margin": 0.05, "all methods": {"on_each_member's_sign": {"agree": 5, "disagree": 0}, "on_each_pair's_order": {"agree": 10, "disagree": 0}}, "PBE0-D3(BJ) against ωB97M-V": {"on_each_member's_sign": {"agree": 5, "disagree": 0}, "on_each_pair's_order": {"agree": 10, "disagree": 0}, "mean_difference": 0.002, "mean_absolute_difference_as_percent_of_the_mean_size": 1.0, "mean_absolute_difference_in_changes_between_members_as_percent_of_their_mean_size": 11.9}, "r²SCAN-D4 against ωB97M-V": {"on_each_member's_sign": {"agree": 5, "disagree": 0}, "on_each_pair's_order": {"agree": 10, "disagree": 0}, "mean_difference": 0.534, "mean_absolute_difference_as_percent_of_the_mean_size": 4.4, "mean_absolute_difference_in_changes_between_members_as_percent_of_their_mean_size": 34.3}, "B2GP-PLYP-D3(BJ) against ωB97M-V": {"on_each_member's_sign": {"agree": 5, "disagree": 0}, "on_each_pair's_order": {"agree": 10, "disagree": 0}, "mean_difference": -0.172, "mean_absolute_difference_as_percent_of_the_mean_size": 2.1, "mean_absolute_difference_in_changes_between_members_as_percent_of_their_mean_size": 22.6}, "CCSD(T) against ωB97M-V": {"on_each_member's_sign": {"agree": 5, "disagree": 0}, "on_each_pair's_order": {"agree": 10, "disagree": 0}, "mean_difference": 0.36, "mean_absolute_difference_as_percent_of_the_mean_size": 3.1, "mean_absolute_difference_in_changes_between_members_as_percent_of_their_mean_size": 17.9}}}, {"quantity": "the threshold at 0 K of dissociative attachment, with the electron on what remains, in eV", "methods_and_checks": ["A threshold is the least energy that an electron has to bring for the parts at rest, with no barrier or resonance calculated, and a negative one means that the step gives out energy. Single points in PySCF, in a triple-zeta basis with diffuse functions (quadruple zeta for CCSD(T)), on ωB97X-D3(BJ) structures, with a shared spin–orbit shift and, unless the value is vertical, zero-point energy. A member may never have been made. Each ion has the lowest form that any start reached. Other isomers weren't searched for, and may lie lower. Thresholds of attachment aren't checked against measurements."], "members": [{"member": "e⁻ + CrO → Cr⁻ + O", "note": "CCSD(T) is unsure, since its triples move it by 0.61 eV for this value. In the reference determinant of B2GP-PLYP-D3(BJ), CrO is a mixture of spins (⟨S²⟩ is 6.56, against 6.00 for a pure quintet), which makes B2GP-PLYP-D3(BJ) less sure.", "ωB97M-V": 3.65, "PBE0-D3(BJ)": 3.81, "r²SCAN-D4": 4.35, "B2GP-PLYP-D3(BJ)": 3.49, "CCSD(T)": 3.95}, {"member": "e⁻ + CrOCl → CrCl⁻ + O", "note": "ωB97M-V is 0.48 eV from CCSD(T) for this value, so the main value is unsure. CCSD(T) is unsure, since its triples move it by 0.91 eV for this value. Its own record has more doubts.", "ωB97M-V": 3.6, "PBE0-D3(BJ)": 3.49, "r²SCAN-D4": 4.05, "B2GP-PLYP-D3(BJ)": 3.49, "CCSD(T)": 4.08}, {"member": "e⁻ + CrOCl2 → CrCl2⁻ + O", "note": "ωB97M-V is 0.67 eV from CCSD(T) for this value, so the main value is unsure. CCSD(T) is unsure, since its triples move it by 1.38 eV for this value. Its own record has more doubts.", "ωB97M-V": 1.84, "PBE0-D3(BJ)": 1.87, "r²SCAN-D4": 2.7, "B2GP-PLYP-D3(BJ)": 2.2, "CCSD(T)": 2.51}, {"member": "e⁻ + CrOCl3 → CrCl3⁻ + O", "note": "ωB97M-V is 1.04 eV from CCSD(T) for this value, so the main value is unsure. CCSD(T) is unsure, since its triples move it by 2.21 eV for this value. Its own record has more doubts.", "ωB97M-V": -0.31, "PBE0-D3(BJ)": 0.06, "r²SCAN-D4": 1.41, "B2GP-PLYP-D3(BJ)": 0.07, "CCSD(T)": 0.73}, {"member": "e⁻ + CrOCl4 → CrCl4⁻ + O", "note": "ωB97M-V is 0.90 eV from CCSD(T) for this value, so the main value is unsure. CCSD(T) is unsure, since its triples move it by 1.81 eV for this value. Its own record has more doubts.", "ωB97M-V": -2.49, "PBE0-D3(BJ)": -2.08, "r²SCAN-D4": -1.1, "B2GP-PLYP-D3(BJ)": -1.38, "CCSD(T)": -1.6}], "agreement": {"margin": 0.05, "all methods": {"on_each_member's_sign": {"agree": 4, "disagree": 1}, "on_each_pair's_order": {"agree": 9, "disagree": 1}}, "PBE0-D3(BJ) against ωB97M-V": {"on_each_member's_sign": {"agree": 4, "disagree": 1}, "on_each_pair's_order": {"agree": 9, "disagree": 0, "too_close_to_tell": 1}, "mean_difference": 0.172, "mean_absolute_difference_as_percent_of_the_mean_size": 9.1, "mean_absolute_difference_in_changes_between_members_as_percent_of_their_mean_size": 8.5}, "r²SCAN-D4 against ωB97M-V": {"on_each_member's_sign": {"agree": 4, "disagree": 1}, "on_each_pair's_order": {"agree": 9, "disagree": 0, "too_close_to_tell": 1}, "mean_difference": 1.02, "mean_absolute_difference_as_percent_of_the_mean_size": 43.1, "mean_absolute_difference_in_changes_between_members_as_percent_of_their_mean_size": 20.0}, "B2GP-PLYP-D3(BJ) against ωB97M-V": {"on_each_member's_sign": {"agree": 4, "disagree": 1}, "on_each_pair's_order": {"agree": 9, "disagree": 0, "too_close_to_tell": 1}, "mean_difference": 0.316, "mean_absolute_difference_as_percent_of_the_mean_size": 17.8, "mean_absolute_difference_in_changes_between_members_as_percent_of_their_mean_size": 18.7}, "CCSD(T) against ωB97M-V": {"on_each_member's_sign": {"agree": 4, "disagree": 1}, "on_each_pair's_order": {"agree": 9, "disagree": 0, "too_close_to_tell": 1}, "mean_difference": 0.676, "mean_absolute_difference_as_percent_of_the_mean_size": 28.4, "mean_absolute_difference_in_changes_between_members_as_percent_of_their_mean_size": 11.7}}}]}